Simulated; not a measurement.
{"material": "amorphous Y₀.₈Hf₀.₂O₀.₉₇N₀.₄₂ on GaN", "family": "amorphous insulators on GaN and silicon carbide", "design": {"channel": "GaN", "host": "Y", "guest": "Hf", "share": 0.2, "nitrogen": 0.3}, "what": "band alignment of amorphous Y₀.₈Hf₀.₂O₀.₉₇N₀.₄₂ on GaN(0001)", "method": "The line-up is the mean of 10 stacks in r²SCAN, and the insulator's edges are the median of 6 vibrating cells in dielectric-dependent PBE0. All were quenched with the learned potential PET-MAD. The channel's edges are HSE06's, with spin–orbit coupling. The code is our DFT code, but for the channel's lattice and spin–orbit shift and the permittivity, which are VASP's. The interfaces are abrupt, with no interlayer. A stack has a gap if r²SCAN gives it over 0.3 eV at its one k-point. The others are averaged in, and the barriers are unsound if they are the majority. The optical permittivity is from r²SCAN in VASP.", "check_against_measurements": {"summary": "Barriers for holes were compared with 18 photoemission values from three groups, mostly of simple oxides on GaN. A change of insulator within one group's values was 0.63 eV off, against 1.03 eV for predicting no change, but among the metal oxides alone it was hardly better than predicting no change. Barriers for electrons failed the same check (1.6 eV off, no better than no change), and oxynitrides, the interface's own dipole and the other properties are unchecked.", "properties": {"barrier for holes": {"bar": "missed, with an error in a change of 0.63 eV, where 0.5 was allowed and predicting no change gives 1.03", "least_change_taken_as_resolved": "0.65 eV"}}, "failed": {"barrier for electrons": "an error in a change of 1.63 eV, against a bar of 0.50 and 1.60 for predicting no change"}}, "known_limit": "Against 12 measured cases on GaN and SiC, ten of this method's conduction edges were within about 0.8 eV, as often high as low. MgO's was about 3 eV too low, and that of an oxide of Al and Ti 1.5 eV too high. So a change in the barrier for electrons between insulators was no better than predicting none.", "caveats": ["By our own rule, a cell is partly crystallised if its cations' strongest Bragg peak is over half a perfect crystal's. Glassy ones have 0.15 to 0.4 of it, and some lie between.", "The hybrid's gaps of these glasses can miss those of real films by about 2 eV either way. Silica's is 9.9 eV against a measured 8.9 (Afanas'ev and Stesmans, 2000), and MgO's barriers on GaN are 2.3 eV for holes and 0.1 for electrons, against a measured 1.2 and 2.8 (Supardan and colleagues, 2019)."], "percent_of_stacks_with_a_gap": 100.0, "channel_gap_ev": 3.154, "values": {"electron_barrier_ev": 1.096, "hole_barrier_ev": -0.298, "insulator_gap_ev": 3.953, "density_g_cm3": 5.86, "optical_permittivity": 4.652}, "standard_errors_of_sampling": {"electron_barrier_ev": 0.123, "hole_barrier_ev": 0.124, "insulator_gap_ev": 0.102, "density_g_cm3": 0.035, "optical_permittivity": 0.033}, "partly_crystallised_but_counted_with_the_rest": {"stacks": "3 of 10", "cells_of_the_glass": "2 of 6"}, "definitions": "The barrier for holes is the channel's valence edge less the insulator's, and that for electrons is the insulator's conduction edge less the channel's. By our own rule, the glass's valence edge passes over one filled level for every 20 anions, which in oxides usually puts it 0.2 to 0.7 eV under the highest, and with nitrogen can put it further. Its conduction edge passes over up to as many empty levels that are spread over fewer than ten atoms.", "run_times": ["r²SCAN and HSE06 on the channel's crystal in our DFT code (4 atoms): 11 s on 16 vCPUs (Intel Xeon).", "melt, quench and vibrations of the glass with PET-MAD, 6 runs (98 atoms): 739 to 2,068 s each on 4 vCPUs (AMD EPYC, Intel Xeon).", "r²SCAN relaxation of the glass in our DFT code, 6 runs (98 atoms): 296 to 1,064 s each on 16 vCPUs (AMD EPYC, Intel Xeon).", "levels of the glass in our DFT code, once with HSE06 and twice with dielectric-dependent PBE0, 6 runs (98 atoms): 230 to 785 s each on 16 vCPUs (AMD EPYC, Intel Xeon).", "melt and quench of the insulator on the channel with PET-MAD, 10 runs (283 atoms): 484 to 1,239 s each on 16 vCPUs (AMD EPYC, Intel Xeon).", "r²SCAN relaxation of the stack in our DFT code, 10 runs (373 atoms): 462 to 1,413 s each on 16 vCPUs (Intel Xeon)."]}